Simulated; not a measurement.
{"formula": "Ba3Fe2Ge4O14", "space_group": "C2", "property": "refractive index and optical absorption", "method": {"name": "r²SCAN+U by independent particles, moved to HSE06's gap, without excitons, local fields, phonons or spin–orbit coupling", "program": "dft", "known_error": "We have no test on magnets, and in our tests on 54 other crystals with direct gaps over 1.2 eV, it missed the refractive index measured below the gap by 3% on average."}, "notes": ["In a magnet one shift for all transitions is crude, and those within an ion's own shell, which colour many such crystals, are missing.", "The onsets share the error of HSE06's gap. In our tests on 44 magnetic insulators of 3d metals, HSE06 missed the measured gap, mostly an edge of absorption, by 0.7 eV on average, and was usually too wide.", "The remaining notes are on the crystal's structure and ground state.", "In our tests on oxides, the gap in r²SCAN with a U missed measured ones by 0.5 eV on average, and was about as often too wide as too narrow.", "r²SCAN+U can choose the wrong magnetic order, or give one to a crystal that really has none."], "values": {"refractive_index_at_long_wavelengths": 1.85, "electronic_permittivity": 3.42, "refractive_index_at_589_nm": 1.89, "refractive_index_at_589_nm_by_polarisation": {"nearly perpendicular to the bc plane": 1.85, "along b": 1.86, "at 7° from c": 1.94}, "birefringence_at_long_wavelengths": 0.072, "birefringence_at_589_nm": 0.085, "abbe_number": 30, "onset_of_direct_absorption_at_1_per_μm_eV": 3.96, "onset_above_band_gap_eV": 0.25, "onset_of_direct_absorption_at_10_per_μm_eV": 4.75, "direct_absorption_at_589_nm_per_μm": 0, "efficiency_of_an_ideal_solar_cell_0.5_μm_thick_by_direct_absorption_percent": 0.1}, "structure": {"cell": {"a": 14.935, "b": 8.477, "c": 5.266, "beta": 90.91}, "sites": [["Ba", "2a", 0, 0, 0], ["Ba", "4c", 0.2066, 0.6417, 0.9925], ["Fe", "2a", 0, 0.4354, 0], ["Fe", "2b", 0, 0.6655, 0.5], ["Ge", "4c", 0.1238, 0.3109, 0.4878], ["Ge", "4c", 0.168, 0.9341, 0.5091], ["O", "4c", 0.055, 0.259, 0.2347], ["O", "4c", 0.0588, 0.5869, 0.2225], ["O", "4c", 0.0866, 0.8173, 0.6517], ["O", "4c", 0.1047, 0.438, 0.737], ["O", "4c", 0.1547, 0.1263, 0.6435], ["O", "4c", 0.1701, 0.9327, 0.1854], ["O", "4c", 0.2286, 0.3714, 0.345]], "relaxed_in": "r²SCAN+U (U = 2.5 eV on Fe)", "starting_structure": "a calculated one from the Materials Project"}, "ground_state": {"method": "r²SCAN+U", "program": "dft", "energy_above_hull_meV_per_atom": 4, "magnetic_order": "ferrimagnetic"}, "notes_on_the_results": {"notes": ["Every transition is moved up by 1.09 eV, which makes the least direct gap 3.80 eV, as in HSE06. The band gap in HSE06 is 3.71 eV, and without a phonon or the flip of a spin nothing is absorbed between the two.", "The transition across r²SCAN+U's least direct gap, at Γ, is forbidden or nearly so: its Kane energy 2|p|²/m is under 0.01 eV. The first transition at that point whose mean Kane energy is 1 eV or more lies 1.39 eV higher.", "Some polarisation reaches 1 per μm at 3.94 eV, and at 4.19 eV all of them do, a spread of 0.25 eV. The first polarisation lies at 11° from c and the last at 7° from a, 71° apart.", "Up to 11 eV, the mean ε₂, smoothed by 0.1 eV, has peaks of 0.70 at 4.3 eV, 1.8 at 5.7 eV and 2.8 at 8.9 eV."]}, "run_times": {"this_property": ["HSE06 single point with band energies (23 atoms, 30 k-points, bands at 4 k-points, spin-polarised): 2.0 min on 16 vCPUs (AMD EPYC).", "r²SCAN+U single point with independent-particle optics, 2 runs (23 atoms, 144 k-points, spin-polarised): 1.8 min (1 k-point for the optics, 62 empty bands) and 15 min (96 empty bands, k·p interpolation between the k-points) on 16 vCPUs (AMD EPYC).", "Together these used 5.0 vCPU-hours."]}}